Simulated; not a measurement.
{"formula": "HfNBr", "space_group": "Pmmn", "property": "one free layer's structure and bands, and the energy to peel it off the crystal", "method": {"name": "r²SCAN+rVV10, with HSE06 for the gap that is marked so", "program": "dft", "known_error": "In our tests its exfoliation energies lay within the wide scatter of measurements for three crystals and 35% under the one measurement for a fourth, the gaps of 11 monolayers were on average a fifth narrower than tunnelling spectra give on a substrate (which itself narrows them), and the ionisation energies of three dichalcogenides were within 0.15 eV of the usual values on a substrate, so that with the narrow gaps their affinities came out 0.4 to 0.6 eV too large, while wide-gap BN's ionisation energy was 1.5 eV too small. Those tests were all without HSE06."}, "notes": ["The layer's other figures leave out spin–orbit coupling.", "The shortest contact between the crystal's layers is Br–Br.", "The layer was relaxed with about 14 Å of vacuum between its images, keeping its symmetry, and wasn't tested for distortions or unstable vibrations. Its cell is converged to about 0.3% by its stress, with any steps made between relaxations in fixed cells.", "The space group and the ground state are the bulk crystal's, as are the sizes of the errors in the later notes, though their warnings about the method hold for the layer too.", "The remaining notes are on the crystal's structure and ground state.", "A real form can lie above another if it is made at high pressure or temperature. DFT can also misrank two forms, as r²SCAN puts rutile above anatase, and hcp Co above bcc.", "The gap in r²SCAN+rVV10 is typically 20 to 30% too narrow, by our tests."], "caution": "Some of these results are doubtful; see the notes after them.", "structure": {"free_layer": {"layer_group_in_its_standard_setting": "pmmn", "cell": {"a": 3.558, "b": 4.099, "gamma": 90.0}, "columns": ["element", "x", "y", "height_Å"], "atoms": [["Hf", 0.75, 0.75, -0.863], ["Hf", 0.25, 0.25, 0.863], ["N", 0.75, 0.25, -0.304], ["N", 0.25, 0.75, 0.304], ["Br", 0.25, 0.75, -2.935], ["Br", 0.75, 0.25, 2.935]], "relaxed_in": "r²SCAN+rVV10"}, "bulk_crystal": {"origin_choice": 2, "cell": {"a": 3.558, "b": 4.099, "c": 8.638}, "sites": [["Hf", "2a", 0.25, 0.25, 0.0998], ["N", "2b", 0.25, 0.75, 0.0354], ["Br", "2b", 0.25, 0.75, 0.6605]], "relaxed_in": "r²SCAN+rVV10", "starting_structure": "a measured one from the Crystallography Open Database"}}, "values": {"exfoliation_energy_meV_per_Å2": 14.6, "exfoliation_energy_meV_per_atom": 35, "layer_band_gap_eV": 2.53, "layer_gap_is_direct": true, "layer_valence_top_at": "Γ", "layer_conduction_bottom_at": "Γ", "layer_band_gap_hse06_eV": 3.25, "layer_band_gap_with_spin_orbit_eV": 2.54, "layer_ionisation_energy_eV": 6.39, "layer_electron_affinity_eV": 3.86, "layer_magnetic_order": "none", "layer_thickness_between_outermost_nuclei_Å": 5.87, "layer_strain_when_freed_percent": 0.0, "layer_spacing_in_the_crystal_Å": 8.64, "shortest_contact_between_layers_Å": 3.88}, "ground_state": {"method": "r²SCAN+rVV10", "program": "dft", "energy_above_hull_meV_per_atom": 22, "magnetic_order": "none"}, "notes_on_the_results": {"notes": ["Where the edges lie is less sure than the gap, since other valleys may come close.", "In HSE06, by the DFT code, at the same positions and without spin–orbit coupling, the layer's gap is 3.25 eV, direct or nearly so. The crystal's gap in HSE06 is 3.23 eV.", "In the DFT code's r²SCAN+rVV10, the layer's gap is 2.54 eV with spin–orbit coupling and 2.53 eV without.", "The remaining notes are on the crystal's structure and ground state.", "The crystal lies 22 meV per atom above another structure of this formula, one from the Materials Project in space group R-3m."]}, "run_times": {"this_property": ["r²SCAN+rVV10 single point, 6 runs (6 atoms): from 8 s (168 k-points) to 9 s (42 k-points, cell with vacuum) on 4 vCPUs (AMD EPYC), summing to 49 s.", "r²SCAN+rVV10 relaxation in a fixed cell, 3 runs (6 atoms, 42 k-points, cell with vacuum): from 9 s (4 steps) to 10 s (5 steps) on 4 vCPUs (AMD EPYC), summing to 29 s.", "r²SCAN+rVV10 single point with band energies, 4 runs (6 atoms, cell with vacuum): from 8 s (36 k-points, bands at 8 k-points) to 17 s (36 k-points, bands at 61 k-points) on 4 vCPUs (AMD EPYC), summing to 51 s.", "HSE06 single point with band energies (6 atoms, 42 k-points, bands at 1 k-point): 23 s on 16 vCPUs (AMD EPYC).", "HSE06 single point (6 atoms, 108 k-points): 10 s on 16 vCPUs (AMD EPYC).", "r²SCAN+rVV10+SOC single point with band energies (6 atoms, 24 k-points, bands at 13 k-points, cell with vacuum): 10 s on 16 vCPUs (AMD EPYC).", "Together these used 20 vCPU-minutes."]}}